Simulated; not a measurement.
{"formula": "CsBaNbO4", "space_group": "P2_1/m", "property": "Bader charges", "method": {"name": "r²SCAN+rVV10, with Bader's analysis of the density", "program": "our DFT code", "known_error": "In our tests on over 100 crystals, our DFT code's and VASP's mean charges of an element differed by 0.01 e in the median, and by about 0.3 e at most, in perchlorates, where our DFT code's match a calculation with all the electrons."}, "notes": ["A Bader charge is not an oxidation state: in a salt it's usually smaller, and in an alloy it also counts how the atoms share the space.", "Our own script averages the atoms' charges, and gives any maximum of the density on a bond between two like atoms of a non-metal or metalloid to those atoms.", "The remaining notes are on the crystal's structure and ground state.", "In a wide-gap oxide of Ti, V, Nb, Ta, Mo or W, the gap in r²SCAN+rVV10 is typically 0 to 15% below the measured edge of absorption, by our tests."], "values": {"mean_charges_e": {"Cs": 0.87, "Ba": 1.59, "Nb": 2.58, "O": -1.26}, "mean_basin_volumes_Å3": {"Cs": 37.8, "Ba": 25.7, "Nb": 11.7, "O": 19.6}}, "structure": {"cell": {"a": 6.715, "b": 6.341, "c": 7.913, "beta": 106.93}, "sites": [["Cs", "2e", 0.2042, 0.25, 0.4306], ["Ba", "2e", 0.2857, 0.25, 0.9359], ["Nb", "2e", 0.7528, 0.25, 0.8309], ["O", "2e", 0.9366, 0.25, 0.0541], ["O", "2e", 0.9172, 0.25, 0.6796], ["O", "4f", 0.4258, 0.5209, 0.1913]], "relaxed_in": "r²SCAN+rVV10", "starting_structure": "a calculated one from the Alexandria database"}, "ground_state": {"method": "r²SCAN+rVV10", "program": "our DFT code", "energy_above_hull_meV_per_atom": 109, "magnetic_order": "none"}, "notes_on_the_results": {"notes": ["The basins leave out 5% of the cell, where the density is under 0.001 electrons per bohr³."]}, "run_times": {"this_property": ["Our DFT code, r²SCAN+rVV10 single point with Bader charges (14 atoms, 120 k-points): 16 s on 16 vCPUs (Intel Xeon)."]}}